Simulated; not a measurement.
{"formula": "Cu2Ru3O8", "space_group": "C2/m", "property": "infrared spectrum", "method": {"name": "PBEsol+U (U = 7 eV on Cu and 3.5 eV on Ru), from the harmonic vibrations at Γ and the Born charges", "program": "dft", "known_error": "In our tests of r²SCAN on 200 measured infrared and Raman lines of 41 crystals, half of the frequencies were within 1.6% and nine in ten within 7%, soft ones worst, but no intensity was compared with a measurement; none of those tests was on a magnet or was in PBEsol+U."}, "notes": ["By symmetry, the optical modes are 10Ag + 8Bg, seen in Raman spectra alone; and 7Au + 11Bu, seen in infrared spectra alone.", "Only a few kinds of bond are examined in naming a mode's motion, so it may also stretch others.", "The magnetic order has less symmetry than the atoms, and the modes are averaged over its domains, so any splitting that it causes is left out.", "The lines are at their harmonic, transverse frequencies. Stability away from Γ wasn't calculated. Intensities are areas, averaged over directions and for a mole of the formula as it's written. A relative one has the largest as 100, and is null where symmetry forbids the line. Brackets give the direction of the field that is absorbed. Only the main shares of the kinetic energy are given.", "HSE06, or a U, can also open a gap in a crystal that is really a metal, and an insulator's response then doesn't apply to it.", "The remaining notes are on the crystal's structure and ground state.", "r²SCAN binds monovalent Cu in oxides too weakly against divalent Cu and the metal, by about 0.1 eV for each Cu atom in our test against measurement. So it makes Cu₂O unstable against CuO and Cu, though the real one is stable.", "Without a U, r²SCAN can turn an insulating oxide or halide with moments into a metal.", "r²SCAN can give a metal moments that are too large, or that the real one lacks, and can choose the wrong order."], "caution": "Some of these results are doubtful; see the notes after them.", "structure": {"cell": {"a": 9.773, "b": 5.572, "c": 5.264, "beta": 101}, "sites": [["Cu", "4i", 0.2814, 0, 0.9325], ["Ru", "2a", 0, 0, 0], ["Ru", "4h", 0, 0.2812, 0.5], ["O", "4i", 0.0968, 0, 0.3697], ["O", "4i", 0.3734, 0, 0.6202], ["O", "8j", 0.1186, 0.2421, 0.857]], "relaxed_in": "r²SCAN", "starting_structure": "a calculated one from the Open Quantum Materials Database"}, "values": {"infrared_active_lines": 18, "strongest_line_cm-1": 520, "its_intensity_km_per_mol": 2026, "total_intensity_km_per_mol": 7866, "highest_polar_longitudinal_frequency_cm-1": 738, "lines": [{"frequency_cm-1": 144, "symmetry": "Bu (⊥ b)", "relative_intensity": 5, "raman_active": false, "kinetic_energy": "Ru 45%, Cu 42%"}, {"frequency_cm-1": 157, "symmetry": "Au (∥ b)", "relative_intensity": 2, "raman_active": false, "kinetic_energy": "Cu 62%, Ru 27%"}, {"frequency_cm-1": 159, "symmetry": "Ag", "relative_intensity": null, "raman_active": true, "kinetic_energy": "Cu 96%"}, {"frequency_cm-1": 180, "symmetry": "Bu (⊥ b)", "relative_intensity": 2, "raman_active": false, "kinetic_energy": "Ru 49%, Cu 45%"}, {"frequency_cm-1": 184, "symmetry": "Ag", "relative_intensity": null, "raman_active": true, "kinetic_energy": "Cu 95%"}, {"frequency_cm-1": 184, "symmetry": "Bg", "relative_intensity": null, "raman_active": true, "kinetic_energy": "Ru 70%, O 16%"}, {"frequency_cm-1": 206, "symmetry": "Bg", "relative_intensity": null, "raman_active": true, "kinetic_energy": "Ru 58%, Cu 23%, O 19%"}, {"frequency_cm-1": 227, "symmetry": "Au (∥ b)", "relative_intensity": 0, "raman_active": false, "kinetic_energy": "Ru 83%"}, {"frequency_cm-1": 238, "symmetry": "Bu (⊥ b)", "relative_intensity": 7, "raman_active": false, "kinetic_energy": "Cu 50%, Ru 40%"}, {"frequency_cm-1": 256, "symmetry": "Ag", "relative_intensity": null, "raman_active": true, "kinetic_energy": "O 92%"}, {"frequency_cm-1": 269, "symmetry": "Bg", "relative_intensity": null, "raman_active": true, "kinetic_energy": "Cu 55%, Ru 28%, O 17%"}, {"frequency_cm-1": 286, "symmetry": "Bg", "relative_intensity": null, "raman_active": true, "kinetic_energy": "O 69%, Ru 25%", "motion": "stretches Cu–O"}, {"frequency_cm-1": 297, "symmetry": "Bu (⊥ b)", "relative_intensity": 0, "raman_active": false, "kinetic_energy": "O 47%, Ru 46%"}, {"frequency_cm-1": 344, "symmetry": "Bu (⊥ b)", "relative_intensity": 6, "raman_active": false, "kinetic_energy": "O 59%, Ru 36%"}, {"frequency_cm-1": 351, "symmetry": "Ag", "relative_intensity": null, "raman_active": true, "kinetic_energy": "Ru 76%, O 23%"}, {"frequency_cm-1": 377, "symmetry": "Au (∥ b)", "relative_intensity": 0, "raman_active": false, "kinetic_energy": "O 89%", "motion": "stretches Cu–O and Ru–O"}, {"frequency_cm-1": 389, "symmetry": "Bu (⊥ b)", "relative_intensity": 41, "raman_active": false, "kinetic_energy": "O 81%, Ru 19%", "motion": "stretches Cu–O"}, {"frequency_cm-1": 414, "symmetry": "Bg", "relative_intensity": null, "raman_active": true, "kinetic_energy": "O 94%", "motion": "stretches Ru–O"}, {"frequency_cm-1": 414, "symmetry": "Au (∥ b)", "relative_intensity": 8, "raman_active": false, "kinetic_energy": "O 86%", "motion": "stretches Ru–O"}, {"frequency_cm-1": 419, "symmetry": "Ag", "relative_intensity": null, "raman_active": true, "kinetic_energy": "O 98%", "motion": "stretches Cu–O"}, {"frequency_cm-1": 444, "symmetry": "Bu (⊥ b)", "relative_intensity": 15, "raman_active": false, "kinetic_energy": "O 93%", "motion": "stretches Ru–O"}, {"frequency_cm-1": 466, "symmetry": "Bg", "relative_intensity": null, "raman_active": true, "kinetic_energy": "O 94%", "motion": "stretches Ru–O"}, {"frequency_cm-1": 489, "symmetry": "Au (∥ b)", "relative_intensity": 29, "raman_active": false, "kinetic_energy": "O 93%", "motion": "stretches Ru–O"}, {"frequency_cm-1": 495, "symmetry": "Ag", "relative_intensity": null, "raman_active": true, "kinetic_energy": "O 92%", "motion": "stretches Ru–O"}, {"frequency_cm-1": 498, "symmetry": "Bg", "relative_intensity": null, "raman_active": true, "kinetic_energy": "O 96%", "motion": "stretches Ru–O"}, {"frequency_cm-1": 509, "symmetry": "Bu (⊥ b)", "relative_intensity": 3, "raman_active": false, "kinetic_energy": "O 89%", "motion": "stretches Ru–O"}, {"frequency_cm-1": 520, "symmetry": "Bu (⊥ b)", "relative_intensity": 100, "raman_active": false, "kinetic_energy": "O 78%, Ru 19%", "motion": "stretches Ru–O"}, {"frequency_cm-1": 522, "symmetry": "Ag", "relative_intensity": null, "raman_active": true, "kinetic_energy": "O 94%", "motion": "stretches Ru–O"}, {"frequency_cm-1": 550, "symmetry": "Au (∥ b)", "relative_intensity": 36, "raman_active": false, "kinetic_energy": "O 92%", "motion": "stretches Cu–O and Ru–O"}, {"frequency_cm-1": 562, "symmetry": "Bg", "relative_intensity": null, "raman_active": true, "kinetic_energy": "O 96%", "motion": "stretches Ru–O and Cu–O"}, {"frequency_cm-1": 568, "symmetry": "Au (∥ b)", "relative_intensity": 71, "raman_active": false, "kinetic_energy": "O 94%", "motion": "stretches Ru–O"}, {"frequency_cm-1": 575, "symmetry": "Bu (⊥ b)", "relative_intensity": 25, "raman_active": false, "kinetic_energy": "O 94%", "motion": "stretches Ru–O and Cu–O"}, {"frequency_cm-1": 584, "symmetry": "Ag", "relative_intensity": null, "raman_active": true, "kinetic_energy": "O 97%", "motion": "stretches Ru–O"}, {"frequency_cm-1": 634, "symmetry": "Ag", "relative_intensity": null, "raman_active": true, "kinetic_energy": "O 98%", "motion": "stretches Ru–O and Cu–O"}, {"frequency_cm-1": 710, "symmetry": "Bu (⊥ b)", "relative_intensity": 36, "raman_active": false, "kinetic_energy": "O 83%, Ru 17%", "motion": "stretches Ru–O"}, {"frequency_cm-1": 723, "symmetry": "Ag", "relative_intensity": null, "raman_active": true, "kinetic_energy": "O 98%", "motion": "stretches Ru–O and Cu–O"}]}, "ground_state": {"method": "r²SCAN", "program": "dft", "energy_above_hull_meV_per_atom": 109, "magnetic_order": "antiferromagnetic"}, "notes_on_the_results": {"notes": ["In r²SCAN the gap is under 0.3 eV, so the crystal was relaxed again in PBEsol+U, with a U of 7 eV on Cu and 3.5 eV on Ru. These results are for that crystal, and the structure that is given is the one from which it began. The new cell is 1.3% larger, and its gap on the k-mesh is 0.37 eV.", "The Born charges, as means over directions and each element's atoms, are 2.15 for Cu, 3.37 for Ru and −1.80 for O. A line's dipole needn't follow from the mean Born charges, since their principal values run from 1.14 to 3.03 for Cu, from 1.47 to 6.52 for Ru and from −3.29 to −0.43 for O.", "The crystal has no gap in r²SCAN, and a separate run found one of 1.38 eV in HSE06.", "The remaining notes are on the crystal's structure and ground state.", "In its magnetic order, a distortion strains the crystal by up to 1.4% and shifts atoms by up to 0.04 Å, which is averaged out in the structure that is given.", "The ground state leaves out spin–orbit coupling, which is strong on Ru, and can change or remove the moments, and with them the order and any gap."]}, "run_times": {"this_property": ["PBEsol+U single point, 6 runs (26 atoms, 32 k-points, spin-polarised): 28 to 34 s each on 4 vCPUs (AMD EPYC), summing to 3.1 min.", "PBEsol+U single point, 2 runs (26 atoms, spin-polarised): 29 s (192 k-points) and 36 s (168 k-points) on 16 vCPUs (AMD EPYC).", "PBEsol+U search for the lowest filling of the orbitals (26 atoms, 12 k-points, spin-polarised, light settings): 3.3 min on 4 vCPUs (AMD EPYC).", "PBEsol+U relaxation (26 atoms, 90 k-points, spin-polarised, 8 steps): 55 s on 16 vCPUs (AMD EPYC).", "PBEsol+U single point with band energies, 3 runs (26 atoms, 168 k-points, spin-polarised): from 36 s (bands at 52 k-points) to 79 s (bands at 276 k-points) on 16 vCPUs (AMD EPYC), summing to 2.5 min.", "PBEsol+U DFPT Γ-point phonons, permittivity and Born charges with their ground state (26 atoms, 168 k-points, 384-point k-mesh for the field's response in a reduced basis, spin-polarised): 2.2 h on 32 vCPUs (AMD EPYC).", "Together these used 70 vCPU-hours."]}}